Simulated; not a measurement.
{"material": "amorphous Ta₆₂Cu₃₈", "nominal_atomic_percent": {"Cu": 38.0, "Ta": 62.0}, "how_its_cells_were_made": "The learned potential PET-MAD-S 1.6 cooled 6 melts of about 100 atoms (starting temperature 2400 to 2600 K) at 19 to 21 K/ps, with its pressure corrected to DFT's, to 45% of their starting temperature, and then to 300 K in a few ps. VASP, in r²SCAN at one k-point, without spin, then relaxed each glass's atoms and volume at 0 K. So fast a quench leaves more disorder than a real glass has, and the composition may really crystallise or unmix.", "cell": "Number 2 of 6. One cell's values scatter about the glass's.", "atoms_in_the_cell": {"Cu": 38, "Ta": 62}, "structure": {"method": "A learned potential's quench, relaxed in r²SCAN by VASP.", "cubic_cell_side_angstrom": 11.676, "positions_angstrom": {"Cu": [[8.17, 8.94, 2.53], [1.18, 8.25, 2.9], [5.0, 2.84, 11.48], [2.22, 10.57, 1.86], [4.86, 7.2, 5.79], [3.52, 11.15, 8.55], [5.71, 11.08, 7.46], [4.07, 9.18, 7.12], [9.56, 6.45, 6.11], [1.67, 9.8, 6.89], [2.5, 7.41, 6.67], [8.61, 11.17, 4.35], [3.47, 6.99, 2.33], [5.32, 7.54, 0.41], [2.92, 4.05, 2.33], [1.79, 3.0, 8.26], [8.91, 4.59, 4.89], [5.94, 5.4, 10.55], [8.02, 10.81, 6.61], [3.96, 4.15, 9.29], [2.66, 4.21, 6.21], [8.67, 6.69, 3.38], [9.37, 0.15, 2.19], [4.82, 4.79, 6.92], [0.48, 3.1, 1.48], [10.85, 0.89, 3.98], [4.69, 9.41, 2.16], [8.51, 5.09, 9.91], [9.13, 1.47, 5.8], [10.67, 3.07, 4.93], [9.37, 10.03, 0.7], [0.99, 3.91, 3.87], [10.95, 2.15, 7.44], [9.92, 2.14, 0.8], [9.91, 0.17, 8.35], [7.03, 6.37, 5.16], [1.47, 1.62, 3.27], [10.33, 11.56, 10.79]], "Ta": [[7.66, 0.78, 0.34], [4.66, 6.84, 8.43], [1.27, 10.9, 4.35], [3.22, 1.65, 9.95], [3.72, 2.53, 4.54], [6.45, 3.56, 8.87], [0.16, 4.85, 6.43], [10.51, 4.69, 11.59], [1.11, 0.32, 8.12], [2.89, 8.65, 0.42], [11.15, 6.26, 3.99], [0.33, 1.88, 10.62], [11.31, 4.17, 9.17], [5.57, 2.31, 2.41], [8.91, 2.2, 9.88], [1.35, 1.83, 5.86], [0.11, 0.36, 1.42], [4.0, 11.67, 3.23], [2.23, 8.56, 9.22], [7.08, 7.64, 9.85], [8.81, 8.66, 5.08], [11.37, 9.7, 9.1], [9.02, 3.87, 7.45], [10.73, 9.77, 3.28], [7.13, 4.7, 3.04], [0.05, 8.17, 5.81], [7.42, 1.39, 7.62], [9.59, 8.03, 10.7], [0.53, 6.8, 10.7], [6.61, 3.42, 5.66], [1.97, 4.04, 11.1], [7.39, 6.0, 7.62], [7.76, 6.35, 0.78], [6.81, 9.58, 0.21], [1.83, 11.06, 10.84], [10.41, 7.27, 1.51], [3.36, 6.37, 10.85], [8.26, 2.13, 3.37], [3.53, 11.47, 5.92], [4.68, 5.13, 4.16], [2.12, 6.15, 4.49], [7.9, 10.57, 9.49], [4.7, 11.55, 0.46], [6.02, 7.43, 3.0], [2.76, 1.72, 1.08], [1.16, 5.85, 1.57], [5.97, 9.73, 4.78], [10.76, 10.85, 6.1], [4.4, 2.05, 7.31], [3.29, 8.84, 4.41], [10.51, 6.54, 8.46], [0.2, 9.28, 0.36], [6.16, 0.81, 5.06], [1.99, 5.66, 8.47], [9.29, 8.8, 7.75], [6.59, 8.67, 7.32], [4.84, 9.37, 9.88], [6.74, 11.27, 2.53], [7.56, 3.56, 0.45], [9.92, 4.35, 2.39], [5.06, 5.07, 1.28], [5.91, 0.73, 9.81]]}}, "density": {"method": "The volume that VASP's r²SCAN gave after the learned potential's quench.", "known_error": "Against 31 measured amorphous metals it was 3% high on average, and its root-mean-square error in a change was 9%.", "g_per_cm3": 14.2}, "resistivity": {"method": "Calculated by the Kubo–Greenwood formula, in r²SCAN without spin, by our plane-wave PAW DFT code, at 500 eV on a shifted 3×3×3 mesh. The formula's delta function is broadened to a half-width of 0.1 eV at 1/e of its height. The conductivity is averaged over the axes. The structure is VASP's relaxed one, with no thermal motion, so the temperature enters only by the Fermi function. Spin–orbit coupling, localisation beyond the cell, and a real sample's impurities, voids and surfaces are left out.", "known_error": "It narrowly missed our bar on 93 measured amorphous metals with under 40% of Mn, Fe and Co. It was about 10% low on average, and the root-mean-square error of the logarithm was 26% (32% among films), against 53% for one constant. By a split made afterwards, the 71 that are based on transition metals give 21% against 28%, with 83% of clearly different pairs in the right order, where our bar is 85%. All ten that measure over 300 µΩ cm came out at 0.4 to 0.7 of that. Only one of the 93 held nitrogen, and none was a boride or phosphide of an early transition metal.", "cautions": ["Some of these results are doubtful; see the notes after them."], "at_300_k_microohm_cm": 152.0, "at_other_broadenings_microohm_cm": {"0.05 eV": 155.0, "0.2 eV": 151.0, "0.4 eV": 145.0}, "notes_on_the_results": {"cautions": ["In this cell, Bragg reflections are stronger than in most of our glasses, and such partial order can lower the resistivity.", "Among the checked alloys that were calculated at 100 to 200 µΩ cm, one constant did as well as this method (22%), so a small difference from another such alloy may not be real."]}}, "density_of_states": {"method": "Our sums over the same levels, in r²SCAN without spin, by our plane-wave PAW DFT code, each broadened by exp(−x²/s²) with s = 0.15 eV, and counting both spins.", "known_error": "It wasn't checked against measurements. A measured Sommerfeld coefficient is larger than the bare one, by the electrons' coupling to vibrations and spins.", "at_the_fermi_level_per_ev_and_atom": 0.74}, "run_times": ["r²SCAN ground state and Kubo–Greenwood sums in our DFT code (100 atoms): 380 s on 16 vCPUs (AMD EPYC)."]}